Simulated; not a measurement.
{"formula": "YPd2Si", "space_group": "Pnma", "property": "optical response and colour of a metal", "method": {"name": "r²SCAN", "program": "dft", "known_error": "In our tests on 21 metals, its reflectance near 633 nm missed the measured one by 4 percentage points in the median, but by 19 to 28 in copper, TiN and AuAl₂, and in an earlier test by 38 in VN."}, "notes": ["The spectrum is that of independent particles, without local fields or spin–orbit coupling. The free electrons' damping isn't calculated, but taken as 0.1 eV. The transitions between bands are smeared by 0.1 eV, and their lifetimes, which would smooth peaks and dips, are left out.", "A reflectance is a flat surface's at normal incidence, and the colour is that of its mirror reflection in daylight. They and ε are means over polarisations. The film is free-standing and has that mean ε, and the sunlight is AM1.5G. The sphere is far smaller than the wavelength, and a value for a range is a mean over photon energy.", "The lowest plasmon is taken as the first energy at which ε₁ rises through zero with an ε₂ under 2, or under 5 if that zero is sharp. The strongest peak of energy loss can lie far higher. Over 8 eV ε₁ often grazes zero, so the plasmon can be many eV wide, and another zero could have counted. Its energy hasn't been tested against measurement."], "structure": {"cell": {"a": 7.332, "b": 6.932, "c": 5.516}, "sites": [["Y", "4c", 0.0291, 0.25, 0.1425], ["Pd", "8d", 0.1768, 0.0521, 0.5939], ["Si", "4c", 0.377, 0.25, 0.857]], "relaxed_in": "r²SCAN", "starting_structure": "a calculated one from the Materials Project"}, "values": {"unscreened_plasma_energy_of_free_electrons_eV": 2.48, "least_unscreened_plasma_energy_over_polarisations_eV": 1.93, "polarisation_of_plasmon_and_onset": "along b", "lowest_plasmon_eV": 15.17, "interband_onset_eV": null, "reflectance_percent": {"450 nm": 45, "550 nm": 53, "633 nm": 54, "650 nm": 54}, "permittivity_at_633_nm": {"ε1": 1.5, "ε2": 23}, "interband_ε2": {"0.5 eV": 48, "0.75 eV": 34, "1 eV": 27, "1.25 eV": 28, "1.5 eV": 26, "2 eV": 22, "3 eV": 11, "5 eV": 7.3}, "colour_CIELAB": {"L*": 78, "a*": -1, "b*": 7, "C*": 7}, "sunlight_absorbed_by_an_opaque_piece_percent": 46, "daylight_through_a_10_nm_film_percent": 25, "width_of_hyperbolic_range_eV": 0.0, "absorption_of_a_small_sphere_in_water_um2_per_um3": {"400 to 700 nm": 17, "700 to 1350 nm": 5.0}, "mean_interband_ε2_from_800_to_2500_nm": 31}, "ground_state": {"method": "r²SCAN", "program": "dft", "energy_above_hull_meV_per_atom": 0, "magnetic_order": "none"}, "notes_on_the_results": {"notes": ["The free electrons' plasma energy is 2.48 eV (2.3 along a, 3.0 along b and 1.9 along c). The plasmon is given for light polarised along b, where the crystal conducts best. That polarisation's ε₁ first rises through zero at 0.79 eV, but with an ε₂ of 38 that is too damped to count as a plasmon. The lowest zero that is sharp, or has little loss, is the plasmon at 15.17 eV.", "For light polarised along b, the ε₂ of the transitions between bands is already over 1 at 0.3 eV, the lowest energy that is looked at, so no onset is given. A clear window, in which it stays under 1 just above the plasmon, is looked for only where the plasmon lies under 5 eV.", "At 633 nm, by axis, ε is 0.28 + 32i along a, 0.25 + 17i along b and 3.9 + 20i along c. Depending on the polarisation, it reflects 61% along a, 50% along b and 51% along c, a contrast of 10 points by the unrounded values.", "The absorption of a small sphere of it in water has no strong, clear peak between 0.5 and 5 eV, but rises to 58 μm² per μm³ by 5 eV. The sphere's plasmon needs ε₁ near −3.5 and a small ε₂.", "From 3.07 eV to 4.43 eV, ε₁ is negative for one polarisation and positive for another, and that is the widest of several such stretches. But to count as hyperbolic it has to be larger in size than ε₂ in both, and no such range is 0.05 eV wide. Within that stretch it comes nearest at 4.05 eV, where ε is −0.15 + 9.2i along a, −1.4 + 8.5i along b and 1.7 + 9.7i along c."]}, "run_times": {"this_property": ["r²SCAN single point with independent-particle optics (16 atoms, 240 k-points, 143 empty bands): 30 min on 16 vCPUs (AMD EPYC)."]}}